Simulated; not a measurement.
{"formula": "La3Pd4Si2", "space_group": "C2/m", "property": "plasma frequency and Fermi velocity", "method": {"name": "r²SCAN", "program": "The DFT code and BoltzTraP2 26.3.1", "known_error": "In our tests on 28 metals, its plasma frequencies missed the measured ones by 13% in the median and were mostly too high, most of all in the magnets Fe and FeSn, at 1.7 and 2.6 times the measured."}, "notes": ["BoltzTraP2 interpolated the bands from 826 irreducible k-points. The sums over the Fermi surface are at 300 K, without spin–orbit coupling. The plasma frequency is Drude's, unscreened. All electrons are taken to have one mean free path λ, which isn't calculated. Correlations that make electrons heavier are left out."], "structure": {"cell": {"a": 11.229, "b": 4.288, "c": 9.016, "beta": 114.16}, "sites": [["La", "2a", 0, 0, 0], ["La", "4i", 0.3725, 0, 0.3057], ["Pd", "4i", 0.1504, 0, 0.4338], ["Pd", "4i", 0.2854, 0, 0.9265], ["Si", "4i", 0.3493, 0, 0.6939]], "relaxed_in": "r²SCAN", "starting_structure": "a calculated one from the Alexandria database"}, "values": {"plasma_frequency_eV": 2.86, "rms_fermi_velocity_1e5_m_per_s": 2.92, "resistivity_times_mean_free_path_1e-16_ohm_m2": 19.5, "lowest_plasma_frequency_eV": 2.16, "highest_plasma_frequency_eV": 3.25, "resistivity_times_mean_free_path_along_best_axis_1e-16_ohm_m2": 14.7, "resistivity_times_mean_free_path_along_worst_axis_1e-16_ohm_m2": 30.5}, "ground_state": {"method": "r²SCAN", "program": "dft", "energy_above_hull_meV_per_atom": 42, "magnetic_order": "none"}, "notes_on_the_results": {"notes": ["The plasma frequency is 3.25 eV along b, 3.06 at 10° from c and 2.16 at 10° from the normal to the bc plane, with a root mean square of 2.86. On their own k-mesh, these sums have 0.81 states per eV and atom at the Fermi level.", "The resistivity times λ is 14.7 × 10⁻¹⁶ Ω m² along b, 18.8 at 15° from c and 30.5 at 15° from the normal to the bc plane, with a harmonic mean of 19.5."]}, "run_times": {"this_property": ["r²SCAN single point with band energies, 5 runs (9 atoms, 240 k-points): from 9 s (bands at 124 k-points) to 44 s (bands at 320 k-points) on 16 vCPUs, summing to 1.8 min.", "BoltzTraP2, band interpolation and Boltzmann transport, 3 runs (9 atoms, 6 bands): from 3 s (124 irreducible k-points) to 4 s (826 irreducible k-points) on 4 vCPUs (AMD EPYC), summing to 10 s.", "Together these used 29 vCPU-minutes."]}}